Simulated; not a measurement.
{"formula": "Ba2ZnRhO6", "space_group": "Fm-3m", "property": "electronic permittivity and Born charges", "method": {"name": "HSE06 perturbation theory, with the ions held, on the structure from r²SCAN, in its magnetic order and averaged over that order's domains", "program": "dft", "known_error": "In our tests of HSE06 on 15 magnetic insulators, beside four in which it gave no value or didn't finish, the electronic permittivity was typically 6% from the measured one, and no crystal's mean error was much over 10%, except in two compounds of Eu, whose values were 20 and 51% too high, but no tested crystal had a moment on a 4d or 5d metal."}, "notes": ["The indices and the reflectance, at normal incidence, hold well below the gap and above the vibrations, and the polarisability is by Clausius and Mossotti's relation.", "Tensors have x along a and y in the plane of a and b, and a Born tensor is that of the atom at its site's listed position, with a row for each direction of the field.", "The structure's stability wasn't tested in HSE06.", "The remaining notes are on the crystal's structure and ground state.", "r²SCAN can choose the wrong magnetic order, or give one to a crystal that really has none."], "caution": "Some of these results are doubtful; see the notes after them.", "values": {"electronic_permittivity": 7.0, "refractive_index": 2.65, "principal_refractive_indices": [2.646, 2.646, 2.646], "birefringence": 0.0, "reflectance_below_the_gap": 0.204, "electronic_polarisability_Å3_per_formula_unit": 20.9, "electronic_permittivity_tensor": [[7.0, 0, 0], [0, 7.0, 0], [0, 0, 7.0]], "born_charges_e": [{"site": "Ba", "mean": 2.74}, {"site": "Zn", "mean": 4.23}, {"site": "Rh", "mean": 7.06}, {"site": "O", "mean": -2.8, "tensor": [[-4.52, 0, 0], [0, -1.94, 0], [0, 0, -1.94]]}]}, "structure": {"cell": {"a": 8.07}, "sites": [["Ba", "8c", 0.25, 0.25, 0.25], ["Zn", "4a", 0, 0, 0], ["Rh", "4b", 0.5, 0.5, 0.5], ["O", "24e", 0.2595, 0, 0]], "relaxed_in": "r²SCAN", "starting_structure": "a calculated one from the Alexandria database"}, "ground_state": {"method": "r²SCAN", "program": "dft", "energy_above_hull_meV_per_atom": 0, "magnetic_order": "antiferromagnetic"}, "notes_on_the_results": {"notes": ["Where the gap without exact exchange is narrow or closed, as it is here, HSE06's electronic permittivity can be far off.", "The remaining notes are on the crystal's structure and ground state.", "Without a U, the gap in r²SCAN of a compound with moments on an open d shell can be several times too narrow.", "The ground state leaves out spin–orbit coupling, which is strong on Rh, and can change or remove the moments, and with them the order and any gap."]}, "run_times": {"this_property": ["HSE06 single point (20 atoms, 36 k-points, spin-polarised): 20 s on 16 vCPUs (AMD EPYC).", "HSE06 DFPT permittivity and Born charges with their ground state (20 atoms, 36 k-points, further k-points of its own for the field's response, spin-polarised): 7.5 min on 32 vCPUs (Intel Xeon).", "Together these used 4.1 vCPU-hours."]}}